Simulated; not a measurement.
{"material": "amorphous B₀.₉Mg₀.₁O₀.₈₈N₀.₃₈ on Ge", "family": "amorphous insulators on silicon, germanium and other cubic channels", "design": {"channel": "Ge", "host": "B", "guest": "Mg", "share": 0.1, "nitrogen": 0.3}, "what": "one periodic stack of amorphous B₀.₉Mg₀.₁O₀.₈₈N₀.₃₈ and Ge(001), with two interfaces", "formula": "Mg8B69Ge88N33O78", "method": "A stack is periodic, with two abrupt interfaces on Ge(001), and has no native oxide, interlayer, hydrogen or fixed charge. The insulator has just enough extra anions to take the electrons of the faces' cut bonds. The insulator was melted and quenched between the faces by the learned potential PET-MAD, with every mass set to 25 u, under restraints that keep the channel whole, its back bonds free of anions, the anions apart and the film unpolarised. Then r²SCAN relaxed it for up to about eight steps at one k-point, with the channel's inner planes held, and lined up the two sides by the potentials at their atoms. The insulator's edges are medians over 6 cells of the glass alone, which PET-MAD quenched and r²SCAN relaxed. They are from PBE0 with 1/ε∞ of exact exchange, in one snapshot of PET-MAD's zero-point and 300 K vibrations. The channel's edges are HSE06's at r²SCAN's lattice, with the valence edge raised as spin–orbit coupling raises r²SCAN's. The code is our DFT code, but for the channel's lattice and spin–orbit shift and the glass's ε∞, which are VASP's.", "check_against_measurements": {"summary": "This method failed its check, against internal photoemission from one group on 12 channels and photoemission from seven groups on silicon. Between channels, a change in the insulator's conduction edge over the channel's valence edge was 0.68 eV off (root mean square), where 0.5 was allowed and predicting no change gives 0.70. A change of insulator was 0.69 eV off for electrons, against 0.64, and 0.87 for holes, against 0.92. Without silica, both were about twice as far off as predicting no change. Against internal photoemission, the conduction edges of insulators other than silica lay 0.5 eV too low on silicon, on average, and 0.5 eV too high on germanium. Barriers for holes were 0.7 eV too high on average, and Al₂O₃'s and HfO₂'s on silicon 0.9 to 2.3 eV too high. Nine of the alloy channels weren't compared, SiGe among them. The channel's gap, which the barrier for electrons subtracts, is unchecked, as are the density, the permittivity and the bonds.", "properties": {}}, "caveats": ["The potential feels no long-range field, and it sets where the ions near the interface end up, and so the interface's dipole. Melting eight pairs again in r²SCAN moved their mean barriers by up to 0.7 eV, and the standard errors leave that out.", "A stack has a gap if r²SCAN gives it over 0.3 eV at its one k-point. The others are averaged in, and the mean is unsound if they are the majority.", "By our own rule, a cell is partly crystallised if its cations' strongest Bragg peak is over half a perfect crystal's. Glassy ones have 0.15 to 0.4 of it, and some lie between.", "The hybrid's gaps of these glasses can miss those of real films by about 2 eV either way. Silica's is 9.9 eV against a measured 8.9 (Afanas'ev and Stesmans, 2000)."], "this_stack": {"electron_barrier_ev": null, "hole_barrier_ev": null, "r2scan_gap_at_one_k_point_ev": 0.018}, "mean_of_all_stacks": {"electron_barrier_ev": null, "hole_barrier_ev": null, "percent_with_a_gap": 0.0}, "partly_crystallised": false, "strongest_bragg_peak_of_the_cations": 0.123, "mean_atom_of_the_channel_faces": {"bonds_to_insulator_anions": 1.625, "bonds_to_insulator_cations": 0.062, "bonds_along_the_face": 0.25, "share_with_under_four_bonds": 0.125}, "largest_force_left_ev_angstrom": 0.516, "quench_ps": 13.8, "structure_from_learned_potential": {"lattice_angstrom": [[11.361, 0.0, 0.0], [0.0, 11.361, 0.0], [0.0, 0.0, 34.667]], "sites_fractional": [["Ge", 0.9491, 0.96, 0.4087], ["Ge", 0.2659, 0.2684, 0.4246], ["Ge", 0.0235, 0.5411, 0.4193], ["Ge", 0.2394, 0.74, 0.4085], ["Ge", 0.5276, 0.0383, 0.4044], ["Ge", 0.7251, 0.2271, 0.3979], ["Ge", 0.4736, 0.4799, 0.4044], ["Ge", 0.7856, 0.8053, 0.4061], ["Ge", 0.1265, 0.379, 0.3767], ["Ge", 0.3634, 0.1394, 0.3708], ["Ge", 0.1157, 0.8742, 0.3698], ["Ge", 0.3715, 0.6292, 0.3658], ["Ge", 0.6199, 0.3813, 0.3644], ["Ge", 0.8849, 0.1227, 0.3664], ["Ge", 0.6285, 0.8848, 0.3658], ["Ge", 0.8782, 0.6342, 0.3733], ["Ge", 0.0089, 0.2585, 0.3299], ["Ge", 0.2484, 0.0012, 0.3302], ["Ge", 0.9988, 0.7487, 0.3276], ["Ge", 0.2445, 0.4978, 0.3289], ["Ge", 0.4963, 0.2473, 0.3267], ["Ge", 0.7529, 0.0049, 0.3253], ["Ge", 0.5035, 0.7521, 0.3277], ["Ge", 0.7556, 0.5076, 0.3294], ["Ge", 0.125, 0.125, 0.2867], ["Ge", 0.375, 0.375, 0.2867], ["Ge", 0.125, 0.625, 0.2867], ["Ge", 0.375, 0.875, 0.2867], ["Ge", 0.625, 0.125, 0.2867], ["Ge", 0.875, 0.375, 0.2867], ["Ge", 0.625, 0.625, 0.2867], ["Ge", 0.875, 0.875, 0.2867], ["Ge", 0.0, 0.0, 0.2458], ["Ge", 0.25, 0.25, 0.2458], ["Ge", 0.0, 0.5, 0.2458], ["Ge", 0.25, 0.75, 0.2458], ["Ge", 0.5, 0.0, 0.2458], ["Ge", 0.75, 0.25, 0.2458], ["Ge", 0.5, 0.5, 0.2458], ["Ge", 0.75, 0.75, 0.2458], ["Ge", 0.125, 0.375, 0.2048], ["Ge", 0.375, 0.125, 0.2048], ["Ge", 0.125, 0.875, 0.2048], ["Ge", 0.375, 0.625, 0.2048], ["Ge", 0.625, 0.375, 0.2048], ["Ge", 0.875, 0.125, 0.2048], ["Ge", 0.625, 0.875, 0.2048], ["Ge", 0.875, 0.625, 0.2048], ["Ge", 0.0, 0.25, 0.1639], ["Ge", 0.25, 0.0, 0.1639], ["Ge", 0.0, 0.75, 0.1639], ["Ge", 0.25, 0.5, 0.1639], ["Ge", 0.5, 0.25, 0.1639], ["Ge", 0.75, 0.0, 0.1639], ["Ge", 0.5, 0.75, 0.1639], ["Ge", 0.75, 0.5, 0.1639], ["Ge", 0.125, 0.125, 0.1229], ["Ge", 0.375, 0.375, 0.1229], ["Ge", 0.125, 0.625, 0.1229], ["Ge", 0.375, 0.875, 0.1229], ["Ge", 0.625, 0.125, 0.1229], ["Ge", 0.875, 0.375, 0.1229], ["Ge", 0.625, 0.625, 0.1229], ["Ge", 0.875, 0.875, 0.1229], ["Ge", 0.0058, 0.9924, 0.085], ["Ge", 0.2623, 0.2462, 0.083], ["Ge", 0.0022, 0.5023, 0.08], ["Ge", 0.2527, 0.7466, 0.0778], ["Ge", 0.4964, 0.0013, 0.0833], ["Ge", 0.7537, 0.2473, 0.084], ["Ge", 0.507, 0.4954, 0.0771], ["Ge", 0.7553, 0.7376, 0.0811], ["Ge", 0.1418, 0.3751, 0.0445], ["Ge", 0.3772, 0.1209, 0.0385], ["Ge", 0.1224, 0.8828, 0.0389], ["Ge", 0.377, 0.6175, 0.0336], ["Ge", 0.6472, 0.3614, 0.037], ["Ge", 0.8826, 0.1189, 0.0479], ["Ge", 0.6241, 0.8716, 0.0478], ["Ge", 0.8757, 0.6132, 0.0338], ["Ge", 0.0263, 0.2292, 0.0119], ["Ge", 0.19, 0.0626, 0.003], ["Ge", 0.9673, 0.7848, 0.9991], ["Ge", 0.2547, 0.4769, 0.9923], ["Ge", 0.5539, 0.1968, 0.0005], ["Ge", 0.7582, 0.9905, 0.0099], ["Ge", 0.4954, 0.775, 0.0016], ["Ge", 0.8167, 0.4238, 0.9923], ["N", 0.5503, 0.25, 0.7109], ["B", 0.2419, 0.6489, 0.7962], ["N", 0.5483, 0.8998, 0.9023], ["B", 0.5344, 0.8547, 0.9404], ["O", 0.5676, 0.5456, 0.4388], ["B", 0.2667, 0.8033, 0.6393], ["O", 0.5572, 0.7965, 0.5658], ["B", 0.1525, 0.4559, 0.782], ["N", 0.6027, 0.7684, 0.9607], ["O", 0.6063, 0.663, 0.4918], ["B", 0.8745, 0.672, 0.6549], ["B", 0.9286, 0.9978, 0.4907], ["O", 0.93, 0.8722, 0.8167], ["B", 0.1296, 0.2905, 0.621], ["B", 0.9294, 0.9002, 0.6515], ["O", 0.0691, 0.6235, 0.6974], ["Mg", 0.7436, 0.2432, 0.6962], ["B", 0.958, 0.1373, 0.8628], ["B", 0.3445, 0.9487, 0.9472], ["N", 0.6363, 0.1333, 0.4236], ["O", 0.8035, 0.612, 0.4705], ["B", 0.422, 0.592, 0.5757], ["O", 0.7039, 0.713, 0.606], ["B", 0.1226, 0.9887, 0.5249], ["O", 0.1876, 0.4139, 0.8969], ["O", 0.5279, 0.6114, 0.5946], ["O", 0.4197, 0.0772, 0.7232], ["O", 0.9806, 0.0182, 0.4543], ["B", 0.8524, 0.4695, 0.5429], ["N", 0.209, 0.6406, 0.5043], ["O", 0.2037, 0.0874, 0.8291], ["O", 0.2555, 0.6019, 0.6652], ["B", 0.06, 0.341, 0.8359], ["B", 0.4157, 0.0109, 0.758], ["N", 0.3545, 0.4948, 0.589], ["N", 0.3619, 0.0727, 0.5231], ["B", 0.5828, 0.1176, 0.6385], ["O", 0.03, 0.0412, 0.867], ["B", 0.3306, 0.6385, 0.5064], ["B", 0.1624, 0.816, 0.7573], ["B", 0.711, 0.6849, 0.4713], ["O", 0.1797, 0.6996, 0.7669], ["B", 0.0001, 0.9352, 0.7895], ["B", 0.5389, 0.1343, 0.725], ["O", 0.3548, 0.8365, 0.6693], ["B", 0.6355, 0.3798, 0.8652], ["N", 0.3854, 0.3141, 0.8992], ["O", 0.6116, 0.4419, 0.8993], ["B", 0.3136, 0.8077, 0.7067], ["O", 0.7094, 0.8765, 0.7567], ["N", 0.4937, 0.9071, 0.7585], ["O", 0.1908, 0.1377, 0.8972], ["O", 0.9596, 0.027, 0.772], ["B", 0.9108, 0.6262, 0.4931], ["B", 0.6356, 0.4127, 0.5267], ["B", 0.8085, 0.7727, 0.8995], ["N", 0.0409, 0.2281, 0.852], ["N", 0.8228, 0.3145, 0.7495], ["O", 0.7061, 0.7864, 0.4495], ["O", 0.3837, 0.3757, 0.4277], ["B", 0.8309, 0.0037, 0.599], ["O", 0.9379, 0.7526, 0.4961], ["O", 0.1452, 0.5675, 0.9708], ["O", 0.7852, 0.6784, 0.7569], ["N", 0.3214, 0.3858, 0.9551], ["B", 0.6723, 0.4695, 0.9309], ["B", 0.6933, 0.756, 0.7552], ["O", 0.581, 0.7129, 0.7523], ["B", 0.459, 0.7783, 0.5444], ["B", 0.5245, 0.6022, 0.471], ["O", 0.5461, 0.5199, 0.6693], ["B", 0.0136, 0.6769, 0.8778], ["O", 0.5476, 0.3018, 0.8526], ["B", 0.0952, 0.4831, 0.8859], ["Mg", 0.8079, 0.0738, 0.757], ["O", 0.6593, 0.0887, 0.984], ["O", 0.8043, 0.1112, 0.5839], ["N", 0.5954, 0.0889, 0.5167], ["O", 0.5118, 0.2554, 0.955], ["O", 0.1504, 0.1057, 0.5206], ["O", 0.9382, 0.3272, 0.9829], ["B", 0.9654, 0.7938, 0.8423], ["B", 0.1282, 0.123, 0.8596], ["B", 0.6614, 0.9362, 0.8864], ["N", 0.8675, 0.7962, 0.6401], ["B", 0.3743, 0.8072, 0.8304], ["O", 0.8218, 0.6633, 0.6912], ["B", 0.9901, 0.8122, 0.526], ["B", 0.9207, 0.3371, 0.596], ["B", 0.5977, 0.7072, 0.5886], ["O", 0.7663, 0.9067, 0.5891], ["B", 0.1345, 0.6095, 0.4732], ["Mg", 0.3744, 0.3863, 0.5428], ["N", 0.242, 0.0173, 0.9565], ["O", 0.1845, 0.1933, 0.6371], ["O", 0.8595, 0.8941, 0.9845], ["Mg", 0.7628, 0.2961, 0.8024], ["O", 0.0305, 0.4457, 0.8557], ["B", 0.8742, 0.4144, 0.7434], ["O", 0.8522, 0.0932, 0.7023], ["N", 0.9964, 0.9292, 0.6863], ["O", 0.2236, 0.5302, 0.8029], ["O", 0.2763, 0.2723, 0.5226], ["O", 0.4057, 0.6013, 0.4767], ["N", 0.9091, 0.7477, 0.8773], ["O", 0.4842, 0.068, 0.6381], ["B", 0.3122, 0.1181, 0.819], ["O", 0.3767, 0.2036, 0.837], ["O", 0.8104, 0.3064, 0.6063], ["N", 0.0098, 0.9408, 0.5184], ["O", 0.917, 0.9963, 0.6262], ["B", 0.9611, 0.0555, 0.6941], ["O", 0.9147, 0.5889, 0.6326], ["O", 0.0654, 0.7187, 0.8438], ["N", 0.6846, 0.1715, 0.6397], ["B", 0.6123, 0.9525, 0.752], ["N", 0.0138, 0.5602, 0.4723], ["O", 0.6622, 0.0247, 0.8604], ["B", 0.6432, 0.468, 0.6728], ["O", 0.7627, 0.8833, 0.8979], ["N", 0.9231, 0.5242, 0.7356], ["Mg", 0.9865, 0.6061, 0.5826], ["N", 0.0668, 0.594, 0.9043], ["O", 0.1966, 0.3851, 0.6137], ["O", 0.1919, 0.0051, 0.6651], ["O", 0.3613, 0.0565, 0.7883], ["Mg", 0.3625, 0.0138, 0.6706], ["O", 0.4785, 0.9663, 0.4491], ["N", 0.2036, 0.8549, 0.7194], ["B", 0.8416, 0.6234, 0.7268], ["O", 0.3883, 0.7421, 0.7293], ["Mg", 0.1987, 0.729, 0.5613], ["N", 0.3938, 0.67, 0.5433], ["N", 0.2941, 0.8367, 0.4445], ["B", 0.1236, 0.892, 0.6837], ["B", 0.665, 0.6718, 0.9448], ["B", 0.4842, 0.785, 0.7479], ["B", 0.3878, 0.8986, 0.4474], ["B", 0.3314, 0.9496, 0.5278], ["O", 0.769, 0.4112, 0.9439], ["B", 0.4219, 0.3152, 0.9392], ["O", 0.7589, 0.6816, 0.9205], ["O", 0.8394, 0.1342, 0.8696], ["N", 0.3255, 0.7139, 0.8172], ["N", 0.8122, 0.0301, 0.4983], ["B", 0.4834, 0.0847, 0.5193], ["O", 0.0452, 0.1416, 0.6851], ["N", 0.7466, 0.42, 0.533], ["B", 0.0483, 0.541, 0.7248], ["O", 0.894, 0.5791, 0.5323], ["O", 0.6293, 0.5605, 0.9546], ["O", 0.1098, 0.8872, 0.7825], ["O", 0.0274, 0.7636, 0.5591], ["O", 0.1083, 0.3572, 0.7997], ["O", 0.2184, 0.913, 0.5343], ["B", 0.246, 0.0531, 0.9152], ["N", 0.434, 0.8835, 0.9654], ["B", 0.2276, 0.4904, 0.5953], ["O", 0.024, 0.7318, 0.9548], ["B", 0.4573, 0.3048, 0.6961], ["B", 0.7666, 0.1958, 0.6098], ["O", 0.5255, 0.4042, 0.5213], ["O", 0.0129, 0.2802, 0.6127], ["O", 0.2968, 0.8011, 0.603], ["O", 0.7359, 0.4106, 0.6776], ["O", 0.4217, 0.8733, 0.5232], ["B", 0.4359, 0.272, 0.8627], ["N", 0.6316, 0.068, 0.7399], ["N", 0.1658, 0.6179, 0.4312], ["O", 0.73, 0.3946, 0.8444], ["B", 0.159, 0.6637, 0.673], ["B", 0.1364, 0.1129, 0.6622], ["N", 0.1497, 0.785, 0.6571], ["B", 0.284, 0.3763, 0.9141], ["O", 0.9363, 0.4236, 0.569], ["O", 0.1529, 0.5746, 0.5856], ["B", 0.0811, 0.6293, 0.9439], ["B", 0.78, 0.8065, 0.6109], ["N", 0.3436, 0.971, 0.9057], ["O", 0.131, 0.4748, 0.7436], ["O", 0.4274, 0.8982, 0.8447], ["B", 0.2606, 0.1585, 0.5221], ["O", 0.3683, 0.3512, 0.6815], ["B", 0.7074, 0.0596, 0.5078], ["B", 0.4385, 0.9296, 0.8833], ["O", 0.748, 0.1289, 0.8086], ["Mg", 0.3823, 0.4994, 0.6527], ["B", 0.7529, 0.0934, 0.8452]]}, "structure_after_r2scan": {"lattice_angstrom": [[11.361, 0.0, 0.0], [0.0, 11.361, 0.0], [0.0, 0.0, 34.667]], "sites_fractional": [["Ge", 0.9513, 0.9546, 0.4104], ["Ge", 0.2681, 0.2646, 0.4296], ["Ge", 0.0242, 0.5381, 0.4189], ["Ge", 0.2398, 0.7365, 0.4081], ["Ge", 0.5297, 0.0363, 0.4044], ["Ge", 0.7269, 0.2288, 0.3992], ["Ge", 0.4753, 0.4762, 0.4056], ["Ge", 0.7845, 0.8022, 0.4089], ["Ge", 0.1303, 0.372, 0.3757], ["Ge", 0.3582, 0.1403, 0.3711], ["Ge", 0.1162, 0.8729, 0.3695], ["Ge", 0.3734, 0.624, 0.3663], ["Ge", 0.6203, 0.3812, 0.3644], ["Ge", 0.8872, 0.1198, 0.368], ["Ge", 0.632, 0.8807, 0.3658], ["Ge", 0.8754, 0.6332, 0.3732], ["Ge", 0.0076, 0.2567, 0.3297], ["Ge", 0.2487, 0.0001, 0.3298], ["Ge", 0.9984, 0.7474, 0.3278], ["Ge", 0.244, 0.4957, 0.329], ["Ge", 0.4954, 0.2449, 0.3277], ["Ge", 0.7532, 0.0057, 0.3262], ["Ge", 0.5021, 0.7515, 0.3279], ["Ge", 0.7552, 0.5065, 0.329], ["Ge", 0.125, 0.125, 0.2867], ["Ge", 0.375, 0.375, 0.2867], ["Ge", 0.125, 0.625, 0.2867], ["Ge", 0.375, 0.875, 0.2867], ["Ge", 0.625, 0.125, 0.2867], ["Ge", 0.875, 0.375, 0.2867], ["Ge", 0.625, 0.625, 0.2867], ["Ge", 0.875, 0.875, 0.2867], ["Ge", 0.0, 0.0, 0.2458], ["Ge", 0.25, 0.25, 0.2458], ["Ge", 0.0, 0.5, 0.2458], ["Ge", 0.25, 0.75, 0.2458], ["Ge", 0.5, 0.0, 0.2458], ["Ge", 0.75, 0.25, 0.2458], ["Ge", 0.5, 0.5, 0.2458], ["Ge", 0.75, 0.75, 0.2458], ["Ge", 0.125, 0.375, 0.2048], ["Ge", 0.375, 0.125, 0.2048], ["Ge", 0.125, 0.875, 0.2048], ["Ge", 0.375, 0.625, 0.2048], ["Ge", 0.625, 0.375, 0.2048], ["Ge", 0.875, 0.125, 0.2048], ["Ge", 0.625, 0.875, 0.2048], ["Ge", 0.875, 0.625, 0.2048], ["Ge", 0.0, 0.25, 0.1639], ["Ge", 0.25, 0.0, 0.1639], ["Ge", 0.0, 0.75, 0.1639], ["Ge", 0.25, 0.5, 0.1639], ["Ge", 0.5, 0.25, 0.1639], ["Ge", 0.75, 0.0, 0.1639], ["Ge", 0.5, 0.75, 0.1639], ["Ge", 0.75, 0.5, 0.1639], ["Ge", 0.125, 0.125, 0.1229], ["Ge", 0.375, 0.375, 0.1229], ["Ge", 0.125, 0.625, 0.1229], ["Ge", 0.375, 0.875, 0.1229], ["Ge", 0.625, 0.125, 0.1229], ["Ge", 0.875, 0.375, 0.1229], ["Ge", 0.625, 0.625, 0.1229], ["Ge", 0.875, 0.875, 0.1229], ["Ge", 0.0036, 0.9929, 0.0849], ["Ge", 0.2606, 0.2485, 0.083], ["Ge", 0.0001, 0.5045, 0.0806], ["Ge", 0.2493, 0.7472, 0.0781], ["Ge", 0.4942, 0.0027, 0.0837], ["Ge", 0.7509, 0.2485, 0.0844], ["Ge", 0.5035, 0.4978, 0.0774], ["Ge", 0.752, 0.7384, 0.0809], ["Ge", 0.1367, 0.3778, 0.0453], ["Ge", 0.3703, 0.1186, 0.0385], ["Ge", 0.1179, 0.8819, 0.0383], ["Ge", 0.3709, 0.6185, 0.0331], ["Ge", 0.6385, 0.3603, 0.0381], ["Ge", 0.876, 0.1177, 0.0481], ["Ge", 0.618, 0.8711, 0.0475], ["Ge", 0.8729, 0.6146, 0.0336], ["Ge", 0.0169, 0.2343, 0.0139], ["Ge", 0.1797, 0.0659, 0.0044], ["Ge", 0.9605, 0.786, 0.998], ["Ge", 0.2429, 0.4798, 0.9926], ["Ge", 0.5454, 0.1975, 0.0013], ["Ge", 0.7503, 0.9906, 0.0099], ["Ge", 0.4844, 0.7799, 0.0017], ["Ge", 0.8046, 0.4248, 0.9944], ["N", 0.5584, 0.2292, 0.7118], ["B", 0.1983, 0.6395, 0.7982], ["N", 0.5231, 0.8919, 0.9], ["B", 0.5153, 0.8528, 0.9391], ["O", 0.5661, 0.5361, 0.4417], ["B", 0.2595, 0.8004, 0.6473], ["O", 0.5559, 0.7915, 0.5661], ["B", 0.1227, 0.4397, 0.7845], ["N", 0.5877, 0.772, 0.9601], ["O", 0.6011, 0.6551, 0.4945], ["B", 0.8791, 0.6861, 0.6546], ["B", 0.9343, 0.9899, 0.4914], ["O", 0.9003, 0.8475, 0.8134], ["B", 0.1473, 0.2859, 0.6224], ["B", 0.9032, 0.9159, 0.6507], ["O", 0.0624, 0.5943, 0.6972], ["Mg", 0.7333, 0.2586, 0.691], ["B", 0.9391, 0.1069, 0.8596], ["B", 0.3276, 0.9505, 0.9479], ["N", 0.6329, 0.1357, 0.423], ["O", 0.7989, 0.6079, 0.4736], ["B", 0.433, 0.5832, 0.5751], ["O", 0.7227, 0.705, 0.596], ["B", 0.1258, 0.9841, 0.5276], ["O", 0.1706, 0.4044, 0.8983], ["O", 0.5495, 0.5939, 0.5868], ["O", 0.4262, 0.061, 0.7247], ["O", 0.9947, 0.0053, 0.4556], ["B", 0.87, 0.4505, 0.5417], ["N", 0.2072, 0.6397, 0.5048], ["O", 0.1933, 0.0849, 0.8287], ["O", 0.256, 0.6061, 0.6683], ["B", 0.0319, 0.324, 0.8381], ["B", 0.4196, 0.0074, 0.7621], ["N", 0.3655, 0.4913, 0.5922], ["N", 0.3655, 0.0643, 0.5227], ["B", 0.5692, 0.1315, 0.635], ["O", 0.0204, 0.0177, 0.8627], ["B", 0.3281, 0.629, 0.5089], ["B", 0.1128, 0.7896, 0.7521], ["B", 0.7046, 0.6785, 0.4734], ["O", 0.1398, 0.6829, 0.7658], ["B", 0.9571, 0.9231, 0.7873], ["B", 0.5481, 0.1136, 0.7266], ["O", 0.3481, 0.8388, 0.6757], ["B", 0.6114, 0.3979, 0.8686], ["N", 0.3687, 0.3049, 0.9014], ["O", 0.588, 0.4492, 0.9045], ["B", 0.2995, 0.8108, 0.7113], ["O", 0.6957, 0.8381, 0.7519], ["N", 0.4947, 0.9033, 0.7663], ["O", 0.1648, 0.1286, 0.8971], ["O", 0.9205, 0.028, 0.7796], ["B", 0.9067, 0.6247, 0.4952], ["B", 0.6634, 0.3747, 0.5309], ["B", 0.7873, 0.7641, 0.8977], ["N", 0.0151, 0.2067, 0.8512], ["N", 0.7912, 0.3139, 0.7536], ["O", 0.6966, 0.7761, 0.45], ["O", 0.3866, 0.3686, 0.427], ["B", 0.8108, 0.0095, 0.5951], ["O", 0.9284, 0.7507, 0.5001], ["O", 0.1304, 0.5667, 0.9709], ["O", 0.7361, 0.6304, 0.7491], ["N", 0.3068, 0.3834, 0.9565], ["B", 0.6548, 0.4727, 0.9355], ["B", 0.66, 0.7229, 0.7525], ["O", 0.5421, 0.6963, 0.7563], ["B", 0.4583, 0.7725, 0.5445], ["B", 0.5212, 0.5903, 0.4742], ["O", 0.5362, 0.5589, 0.6689], ["B", 0.9896, 0.6606, 0.8766], ["O", 0.5299, 0.3141, 0.8544], ["B", 0.0747, 0.4687, 0.888], ["Mg", 0.7985, 0.1224, 0.7596], ["O", 0.6504, 0.0898, 0.9847], ["O", 0.779, 0.115, 0.5795], ["N", 0.5993, 0.079, 0.5144], ["O", 0.5018, 0.2592, 0.9567], ["O", 0.1547, 0.1011, 0.5252], ["O", 0.9275, 0.3311, 0.9851], ["B", 0.9382, 0.7714, 0.8396], ["B", 0.113, 0.1094, 0.8591], ["B", 0.6343, 0.9256, 0.8823], ["N", 0.8606, 0.8054, 0.6374], ["B", 0.3307, 0.7987, 0.8315], ["O", 0.8377, 0.6807, 0.6927], ["B", 0.9885, 0.8097, 0.5289], ["B", 0.9409, 0.3225, 0.5959], ["B", 0.611, 0.6965, 0.5825], ["O", 0.7727, 0.904, 0.5811], ["B", 0.1362, 0.6115, 0.4734], ["Mg", 0.4078, 0.3506, 0.5592], ["N", 0.2256, 0.02, 0.9577], ["O", 0.2012, 0.193, 0.6425], ["O", 0.8502, 0.8932, 0.9842], ["Mg", 0.7041, 0.3189, 0.8047], ["O", 0.0038, 0.4221, 0.8603], ["B", 0.8491, 0.409, 0.746], ["O", 0.8447, 0.1225, 0.7021], ["N", 0.9761, 0.9482, 0.6839], ["O", 0.1842, 0.5206, 0.8054], ["O", 0.2872, 0.2604, 0.538], ["O", 0.4036, 0.5816, 0.481], ["N", 0.8901, 0.7375, 0.8769], ["O", 0.4723, 0.0773, 0.6368], ["B", 0.3037, 0.1158, 0.8201], ["O", 0.3696, 0.1989, 0.8384], ["O", 0.8338, 0.2949, 0.6104], ["N", 0.0116, 0.9372, 0.5211], ["O", 0.876, 0.014, 0.6282], ["B", 0.9478, 0.0766, 0.6919], ["O", 0.9245, 0.6016, 0.6336], ["O", 0.033, 0.6896, 0.8395], ["N", 0.6664, 0.194, 0.6344], ["B", 0.6154, 0.9306, 0.7542], ["N", 0.0113, 0.5703, 0.4713], ["O", 0.6327, 0.0182, 0.8572], ["B", 0.6266, 0.4959, 0.6724], ["O", 0.7357, 0.8702, 0.8917], ["N", 0.9048, 0.5115, 0.7337], ["Mg", 0.9918, 0.598, 0.5827], ["N", 0.0466, 0.5832, 0.9042], ["O", 0.2079, 0.3865, 0.6184], ["O", 0.1817, 0.0063, 0.6705], ["O", 0.3533, 0.0596, 0.7883], ["Mg", 0.3607, 0.0196, 0.6722], ["O", 0.4854, 0.9576, 0.4479], ["N", 0.1691, 0.8263, 0.712], ["B", 0.8259, 0.6102, 0.7234], ["O", 0.3514, 0.7687, 0.7422], ["Mg", 0.2014, 0.7269, 0.5625], ["N", 0.3896, 0.6665, 0.5459], ["N", 0.3015, 0.8266, 0.4443], ["B", 0.0982, 0.9117, 0.6827], ["B", 0.6515, 0.6735, 0.9469], ["B", 0.4635, 0.7866, 0.7565], ["B", 0.3957, 0.8886, 0.4465], ["B", 0.3336, 0.9421, 0.5272], ["O", 0.7511, 0.4099, 0.9465], ["B", 0.4082, 0.3138, 0.941], ["O", 0.7434, 0.6775, 0.9219], ["O", 0.8233, 0.0947, 0.868], ["N", 0.2797, 0.7082, 0.8186], ["N", 0.8163, 0.0205, 0.495], ["B", 0.4871, 0.0764, 0.5182], ["O", 0.04, 0.1559, 0.6844], ["N", 0.7766, 0.3856, 0.528], ["B", 0.0303, 0.517, 0.7252], ["O", 0.9022, 0.5649, 0.5327], ["O", 0.6192, 0.564, 0.9603], ["O", 0.0572, 0.8771, 0.7683], ["O", 0.0294, 0.7584, 0.5612], ["O", 0.0789, 0.3411, 0.8021], ["O", 0.2211, 0.9059, 0.5358], ["B", 0.2249, 0.048, 0.9159], ["N", 0.4174, 0.8837, 0.9652], ["B", 0.2368, 0.4872, 0.5961], ["O", 0.0115, 0.73, 0.9532], ["B", 0.4694, 0.2931, 0.6984], ["B", 0.7598, 0.2015, 0.6072], ["O", 0.5526, 0.3616, 0.5334], ["O", 0.0368, 0.2636, 0.6094], ["O", 0.2698, 0.7999, 0.6107], ["O", 0.7132, 0.4292, 0.6775], ["O", 0.4223, 0.8644, 0.5217], ["B", 0.4217, 0.271, 0.8648], ["N", 0.639, 0.0471, 0.7424], ["N", 0.1655, 0.6153, 0.4307], ["O", 0.7014, 0.4249, 0.8466], ["B", 0.1512, 0.6434, 0.6778], ["B", 0.136, 0.1203, 0.6654], ["N", 0.1418, 0.7838, 0.6697], ["B", 0.2676, 0.3687, 0.9158], ["O", 0.952, 0.4125, 0.57], ["O", 0.1609, 0.5693, 0.586], ["B", 0.0653, 0.6245, 0.9432], ["B", 0.7868, 0.8056, 0.6038], ["N", 0.3224, 0.9689, 0.9061], ["O", 0.1086, 0.4506, 0.7452], ["O", 0.3909, 0.8876, 0.8448], ["B", 0.267, 0.1504, 0.5289], ["O", 0.3894, 0.3538, 0.6838], ["B", 0.7113, 0.0499, 0.5055], ["B", 0.4114, 0.9221, 0.8827], ["O", 0.7163, 0.1539, 0.8126], ["Mg", 0.3812, 0.4991, 0.6545], ["B", 0.7251, 0.0897, 0.8448]]}, "definitions": "The barrier for holes is the channel's valence edge less the insulator's, and that for electrons is the insulator's conduction edge less the channel's. By our own rule, the glass's valence edge passes over one filled level for every 20 anions, which in oxides usually puts it 0.2 to 0.7 eV under the highest, and with nitrogen can put it further. Its conduction edge passes over up to as many empty levels that are spread over fewer than ten atoms.", "notes_on_the_results": {"why_null": "Most of this design's stacks have no gap, so charge can cross their interfaces and pin the line-up. The mean barriers are left null, as are those of each stack with no gap."}, "run_times": ["r²SCAN and HSE06 on the channel's crystal in our DFT code (8 atoms): 44 s on 16 vCPUs (Intel Xeon).", "melt, quench and vibrations of the glass with PET-MAD, 6 runs (138 atoms): 2,849 to 3,872 s each on 4 vCPUs (AMD EPYC).", "r²SCAN relaxation of the glass in our DFT code, 6 runs (138 atoms): 164 to 1,319 s each on 16 vCPUs (AMD EPYC, Intel Xeon).", "levels of the glass in our DFT code, once with HSE06 and twice with dielectric-dependent PBE0, 6 runs (138 atoms): 234 to 450 s each on 16 vCPUs (AMD EPYC).", "melt and quench of the insulator on the channel with PET-MAD, 10 runs (276 atoms): 718 to 1,959 s each on 16 vCPUs (AMD EPYC, Intel Xeon).", "r²SCAN relaxation of the stack in our DFT code, 10 runs (276 atoms): 259 to 540 s each on 16 vCPUs (AMD EPYC, Intel Xeon)."]}